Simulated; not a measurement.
{"material": "amorphous SiO₂/largely crystalline HfO₂ with an oxide layer of 50% B and 50% Pa, at 3.6×10¹⁴ cations/cm²", "family": "thinner and thicker dipole layers between amorphous silica and largely crystalline hafnia", "design": {"dopant": "Pa", "codopant": "B", "share": 50, "cations": 4}, "added_cations_1e14_per_cm2": {"B": 1.81, "Pa": 1.81}, "method": "Learned potentials made this structure. NEP89 quenched the two films, and PET-MAD relaxed them, and then, with every mass set to 25 u, melted the middle of the stack at 5000 K, held it at 3200 K for 4.5 ps, cooled it to 1400 K in 9 ps and then to 100 K, and relaxed it. r²SCAN at 500 eV (PAW, Γ point, dipole correction) then relaxed it for up to 12 steps, towards 0.12 eV/Å. Atoms tagged 0 stayed where the potentials put them, and those tagged 2 moved as one body. The undoped stacks' and crystalline oxides' values were calculated beforehand in the DFT code, with the same PAW files. A threshold shift is the vacuum step of a blank, which is the same stack with a layer of HfO₂, less this stack's. The blank's layer has as many cations as this one. What HSE06 adds to the blank is taken from a blank with eight. No cell was tested for whether bonds still join the silica to the hafnia.", "check_against_measurements": "At this dose the method failed its check. With La, Al and Y, mean shifts from the blank were 0.165 V off, where predicting no shift gives 0.166, though the three came out in the measured order. From the stack with no layer, which wasn't the check's zero, they were 0.05 V off. The measured values were interpolated or scaled from other doses, and the other elements and quantities are unchecked at this one. No measured shift was compared for B. No measured shift was compared for Pa.", "limits": "There is no silicon channel, gate metal or fixed charge, and the layer was put at the interface by hand. The potentials have no explicit long-range electrostatics. PET-MAD's energies favour large dipoles more than r²SCAN's do, so it probably exaggerates differences between layers. The slab's free faces can set its gap. The melt's height is fixed by an assumed volume for each oxide, which the added thickness mostly repeats.", "note": "This is one small glass. Its step scatters from glass to glass by 0.6 to 1.2 V, depending on the layer, so only the mean of many is a prediction. A state's shares are as the DFT code divides it among the atoms, and another division would give other shares.", "zero_of_the_shifts": "The blank only adds HfO₂ to HfO₂, which should shift nothing, yet its vacuum step lies 0.21 ± 0.05 V from that of the stack with no layer, for an unknown cause. So the zero of these shifts is unsure by about that much, and those from the blank were mostly more negative than the measured ones.", "threshold_shift_of_all_cells_V": {"mean": -0.231, "standard_error": 0.065, "cells": 126, "mean_from_the_stack_with_no_layer": -0.014}, "r2SCAN": {"vacuum_step_hafnia_less_silica_eV": -1.883, "slab_gap_eV": 2.695, "highest_filled_state_shares": {"Si": 0.02, "O": 0.95, "Hf": 0.02, "B": 0.0, "Pa": 0.0}, "lowest_empty_state_shares": {"Si": 0.0, "O": 0.11, "Hf": 0.02, "B": 0.0, "Pa": 0.86}, "threshold_shift_V": 0.545, "largest_force_left_eV_per_angstrom": 0.071, "dopants": {"B": {"effective_coordination_number": 3.45, "oxygen_bond_angstrom": 1.42, "share_of_its_oxygens_on_Si": 0.43, "share_of_its_oxygens_on_Hf": 0.71}, "Pa": {"effective_coordination_number": 5.29, "oxygen_bond_angstrom": 2.184, "share_of_its_oxygens_on_Si": 0.73, "share_of_its_oxygens_on_Hf": 0.36}}, "Si_O_Si_bridges": 41, "oxygens_on_one_Si": 14, "O_O_bonds": 0}, "structure_from_the_learned_potentials": {"cell_angstrom": [10.5, 10.5, 28.0], "elements": "Si O O O O Si Si O O O Si O Si O O Si Si O Si Si O O O O O O O Si O O Si O O O O O O O Si O Si Si O O Si O Si O O O O Si O O O O Si O O O Si O O Si O O Si O O Si Si Si O O O O Hf O O Hf Hf O O O O O Hf O O O O O Hf O O O Hf O O O O O O Hf O O Hf Hf Hf O O O O O Hf O O Hf Hf Hf O O Hf O O Hf O O O O Hf Hf O O Hf O Hf O Hf Hf O Hf Hf O B O B Pa O O Pa O O O O O", "tags": "111110100100100011010101010011010011110010011010100100100001111001011011112111211211121112121122212211112122121221111112222221212122112222122222111111111111", "positions_angstrom": [[4.908, 3.829, 14.697], [7.398, 8.925, 12.839], [3.023, 8.93, 11.051], [9.67, 9.575, 11.639], [8.354, 4.914, 12.944], [1.683, 9.349, 5.987], [9.201, 6.773, 9.699], [3.358, 4.165, 8.583], [4.925, 0.256, 5.745], [8.344, 7.772, 10.627], [9.61, 0.079, 6.172], [5.833, 0.377, 8.212], [3.851, 2.277, 11.47], [0.012, 7.313, 8.864], [5.95, 8.423, 5.416], [5.747, 9.278, 8.482], [8.511, 2.067, 10.088], [2.889, 3.442, 12.026], [7.364, 8.308, 6.26], [6.663, 1.808, 12.295], [2.105, 6.207, 7.831], [0.341, 4.099, 12.344], [8.967, 1.576, 5.994], [4.056, 2.482, 14.326], [4.511, 8.769, 7.536], [5.391, 8.74, 9.963], [7.072, 8.589, 7.843], [4.584, 9.181, 5.942], [9.944, 1.405, 10.414], [3.705, 0.817, 12.233], [1.116, 0.447, 8.292], [5.404, 2.625, 11.65], [8.209, 4.13, 6.684], [3.106, 8.949, 5.264], [9.435, 7.391, 13.226], [2.309, 5.918, 12.923], [7.417, 1.228, 10.96], [5.334, 8.946, 14.496], [8.014, 2.541, 6.916], [8.266, 6.064, 8.584], [8.73, 8.354, 12.123], [0.682, 6.831, 7.459], [0.907, 7.991, 6.381], [1.279, 0.304, 12.137], [6.913, 8.478, 14.333], [1.533, 2.036, 8.278], [0.18, 0.094, 10.979], [8.243, 2.182, 8.488], [1.741, 5.096, 10.387], [2.145, 10.183, 7.299], [6.48, 2.259, 6.508], [2.686, 10.026, 12.186], [10.131, 0.107, 7.729], [10.202, 5.732, 6.803], [6.062, 0.759, 13.401], [7.892, 6.78, 6.09], [8.597, 5.654, 7.034], [3.987, 2.076, 7.318], [8.492, 9.428, 5.852], [9.766, 5.763, 10.798], [1.831, 4.69, 11.976], [3.736, 6.612, 9.768], [8.61, 3.542, 10.717], [5.31, 1.259, 6.949], [0.48, 10.253, 5.293], [3.509, 1.934, 9.929], [3.064, 2.584, 8.516], [1.116, 10.193, 9.71], [4.665, 7.282, 12.167], [2.675, 5.5, 9.15], [4.218, 7.851, 10.701], [9.396, 4.52, 11.727], [0.427, 2.589, 18.58], [5.47, 3.416, 16.205], [2.013, 9.335, 20.922], [2.682, 0.402, 16.632], [7.697, 9.546, 17.44], [6.914, 6.883, 14.502], [9.011, 9.335, 20.92], [3.762, 9.33, 17.431], [2.158, 6.796, 18.692], [3.763, 9.008, 22.735], [5.325, 0.51, 16.764], [5.492, 5.691, 17.234], [0.447, 10.495, 18.932], [2.008, 1.362, 20.72], [0.518, 4.328, 17.104], [0.258, 5.724, 18.888], [3.704, 5.392, 19.106], [5.512, 4.083, 20.92], [8.785, 0.723, 17.163], [9.013, 4.086, 20.924], [5.668, 7.05, 18.669], [2.154, 5.656, 17.1], [3.762, 1.316, 22.675], [0.261, 6.568, 22.685], [3.764, 10.447, 21.204], [9.668, 8.663, 17.977], [7.262, 6.566, 22.68], [2.013, 4.086, 20.919], [7.444, 8.054, 18.939], [7.145, 0.263, 19.094], [3.764, 0.179, 19.046], [5.517, 1.467, 18.574], [0.265, 3.757, 22.734], [5.682, 8.652, 17.394], [5.512, 7.862, 22.31], [0.261, 10.449, 21.205], [7.178, 4.441, 17.049], [7.261, 3.757, 22.736], [9.072, 3.763, 17.504], [0.261, 9.01, 22.734], [9.01, 1.363, 20.724], [6.971, 2.828, 18.392], [3.788, 4.403, 17.277], [2.139, 3.132, 16.812], [7.681, 2.67, 13.193], [8.955, 1.987, 18.568], [8.907, 6.739, 18.606], [9.011, 7.863, 22.311], [9.013, 6.614, 20.726], [3.763, 6.566, 22.682], [5.511, 2.611, 22.31], [5.51, 1.362, 20.724], [0.262, 1.316, 22.677], [2.163, 1.573, 18.259], [7.26, 9.008, 22.735], [3.815, 7.929, 18.919], [5.51, 6.61, 20.727], [10.493, 5.19, 15.438], [9.012, 2.611, 22.31], [2.011, 7.864, 22.314], [3.895, 5.036, 15.102], [7.315, 5.479, 19.065], [0.262, 5.201, 21.211], [5.513, 9.333, 20.918], [3.763, 5.2, 21.209], [7.263, 1.315, 22.681], [8.857, 6.065, 14.668], [7.262, 5.198, 21.209], [2.011, 6.614, 20.73], [2.012, 2.611, 22.306], [7.263, 10.449, 21.207], [3.762, 3.757, 22.734], [7.405, 3.952, 13.725], [3.317, 7.905, 15.912], [0.374, 9.298, 18.265], [4.447, 0.475, 14.685], [2.935, 9.382, 13.651], [8.359, 6.258, 16.763], [3.765, 7.127, 14.089], [5.989, 4.296, 13.625], [7.775, 9.171, 15.506], [7.828, 4.253, 15.097], [3.906, 2.728, 18.527], [1.536, 8.614, 17.967]]}, "structure_after_r2SCAN": {"cell_angstrom": [10.5, 10.5, 28.0], "elements": "Si O O O O Si Si O O O Si O Si O O Si Si O Si Si O O O O O O O Si O O Si O O O O O O O Si O Si Si O O Si O Si O O O O Si O O O O Si O O O Si O O Si O O Si O O Si Si Si O O O O Hf O O Hf Hf O O O O O Hf O O O O O Hf O O O Hf O O O O O O Hf O O Hf Hf Hf O O O O O Hf O O Hf Hf Hf O O Hf O O Hf O O O O Hf Hf O O Hf O Hf O Hf Hf O Hf Hf O B O B Pa O O Pa O O O O O", "tags": "111110100100100011010101010011010011110010011010100100100001111001011011112111211211121112121122212211112122121221111112222221212122112222122222111111111111", "positions_angstrom": [[5.043, 3.816, 14.599], [7.408, 8.944, 12.765], [3.037, 8.903, 11.026], [9.666, 9.615, 11.586], [8.417, 4.93, 12.862], [1.683, 9.349, 5.987], [9.206, 6.775, 9.683], [3.358, 4.165, 8.583], [4.925, 0.256, 5.745], [8.34, 7.78, 10.589], [9.61, 0.079, 6.172], [5.833, 0.377, 8.212], [3.895, 2.254, 11.443], [0.012, 7.313, 8.864], [5.95, 8.423, 5.416], [5.747, 9.278, 8.482], [8.57, 2.074, 10.065], [2.938, 3.419, 12.005], [7.364, 8.308, 6.26], [6.729, 1.797, 12.243], [2.105, 6.207, 7.831], [0.389, 4.089, 12.321], [8.967, 1.576, 5.994], [4.165, 2.496, 14.237], [4.511, 8.769, 7.536], [5.41, 8.738, 9.962], [7.072, 8.589, 7.843], [4.584, 9.181, 5.942], [10.019, 1.451, 10.418], [3.737, 0.794, 12.219], [1.116, 0.447, 8.292], [5.453, 2.592, 11.596], [8.209, 4.13, 6.684], [3.106, 8.949, 5.264], [9.481, 7.435, 13.153], [2.409, 5.891, 12.889], [7.484, 1.213, 10.921], [5.416, 8.978, 14.484], [8.014, 2.541, 6.916], [8.266, 6.064, 8.584], [8.746, 8.384, 12.058], [0.682, 6.831, 7.459], [0.907, 7.991, 6.381], [1.309, 0.252, 12.154], [6.985, 8.496, 14.272], [1.533, 2.036, 8.278], [0.218, 0.113, 10.971], [8.243, 2.182, 8.488], [1.751, 5.086, 10.384], [2.145, 10.183, 7.299], [6.48, 2.259, 6.508], [2.724, 9.994, 12.168], [10.131, 0.107, 7.729], [10.202, 5.732, 6.803], [6.129, 0.768, 13.36], [7.892, 6.78, 6.09], [8.597, 5.654, 7.034], [3.987, 2.076, 7.318], [8.492, 9.428, 5.852], [9.818, 5.791, 10.778], [1.882, 4.667, 11.959], [3.757, 6.594, 9.766], [8.664, 3.563, 10.655], [5.31, 1.259, 6.949], [0.48, 10.253, 5.293], [3.518, 1.91, 9.918], [3.064, 2.584, 8.516], [1.144, 10.193, 9.709], [4.736, 7.31, 12.14], [2.675, 5.5, 9.15], [4.244, 7.84, 10.673], [9.462, 4.523, 11.663], [0.626, 2.569, 18.44], [5.629, 3.385, 16.091], [2.235, 9.332, 20.772], [2.906, 0.362, 16.457], [7.943, 9.543, 17.314], [6.976, 6.9, 14.434], [9.234, 9.332, 20.771], [4.014, 9.289, 17.313], [2.367, 6.775, 18.542], [3.985, 9.006, 22.585], [5.502, 0.494, 16.621], [5.678, 5.655, 17.138], [0.663, 10.479, 18.779], [2.231, 1.359, 20.571], [0.699, 4.303, 16.945], [0.471, 5.717, 18.749], [3.887, 5.372, 18.967], [5.734, 4.08, 20.771], [9.021, 0.726, 17.018], [9.235, 4.084, 20.774], [5.915, 7.04, 18.537], [2.331, 5.61, 16.968], [3.984, 1.313, 22.525], [0.483, 6.565, 22.535], [3.986, 10.445, 21.054], [9.895, 8.645, 17.809], [7.484, 6.564, 22.53], [2.235, 4.084, 20.769], [7.688, 8.054, 18.824], [7.366, 0.271, 18.936], [3.966, 0.162, 18.897], [5.711, 1.453, 18.421], [0.487, 3.754, 22.584], [5.924, 8.64, 17.282], [5.734, 7.859, 22.161], [0.483, 10.447, 21.055], [7.353, 4.418, 16.936], [7.483, 3.754, 22.586], [9.262, 3.775, 17.406], [0.483, 9.007, 22.584], [9.232, 1.36, 20.574], [7.158, 2.815, 18.261], [3.966, 4.38, 17.162], [2.326, 3.09, 16.667], [7.773, 2.664, 13.111], [9.144, 1.981, 18.432], [9.128, 6.724, 18.461], [9.234, 7.86, 22.161], [9.235, 6.611, 20.577], [3.986, 6.564, 22.533], [5.734, 2.608, 22.16], [5.732, 1.359, 20.574], [0.484, 1.314, 22.527], [2.354, 1.552, 18.104], [7.482, 9.005, 22.585], [4.044, 7.897, 18.781], [5.732, 6.607, 20.577], [10.604, 5.209, 15.33], [9.234, 2.608, 22.16], [2.233, 7.861, 22.164], [4.057, 5.039, 15.009], [7.533, 5.479, 18.934], [0.485, 5.199, 21.062], [5.735, 9.33, 20.768], [3.985, 5.197, 21.059], [7.485, 1.312, 22.531], [8.951, 6.084, 14.577], [7.485, 5.196, 21.059], [2.233, 6.611, 20.58], [2.234, 2.608, 22.156], [7.486, 10.446, 21.057], [3.984, 3.754, 22.584], [7.515, 3.957, 13.629], [3.485, 7.838, 15.872], [0.596, 9.283, 18.109], [4.504, 0.48, 14.61], [3.03, 9.334, 13.618], [8.487, 6.278, 16.643], [3.863, 7.113, 14.038], [6.107, 4.302, 13.529], [7.934, 9.169, 15.385], [7.959, 4.246, 14.999], [4.094, 2.702, 18.392], [1.756, 8.598, 17.84]]}, "run_times": ["melt and quench of 2 cells with the learned potential PET-MAD, 64 runs (156 atoms): 2,902 to 4,770 s each on 4 vCPUs (AMD EPYC).", "r²SCAN relaxation, 127 runs (156 atoms): 248 to 3,036 s each on 16 vCPUs (AMD EPYC, Intel Xeon).", "HSE06 single point, 4 runs (156 atoms): 382 to 562 s each on 16 vCPUs (AMD EPYC)."]}